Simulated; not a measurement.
{"formula": "SnSbAs", "space_group": "Imm2", "property": "orbital make-up of the electronic states", "method": {"name": "r²SCAN+rVV10, with Löwdin's projections of the states", "program": "our DFT code", "known_error": "In our tests on 61 crystals, our DFT code and VASP agreed within 0.05 eV on a centre and 1 point on a share nine times in ten, but another choice of orbitals often changes a share by 10 to 60% of itself, and typically moves a centre by 0.1 eV, or by 0.3 for an early metal's d and 0.7 for a metal's p."}, "notes": ["Our DFT code projects the states on free atoms' orbitals, made orthogonal by Löwdin's method, and our own script averages over energy, so counts and shares are approximate.", "A shell's centre is the mean energy of the middle 80% of its filled states, over all its element's atoms, and its marks are the means around their 10% and 90% points. Its count includes its share of the bonds, so a formally empty shell has one too.", "Energies are from the Fermi level, and states are counted down to −17 eV. A shell may have gaps between its marks, so its centre is a mean and needn't be a level. Weight in a distant band can pull a mark far out, and the centre too.", "Densities of states are of both spins, and are converged to about 5%, except beside narrow peaks and in dips. Those at the Fermi level are averaged over about 0.1 eV, so beside a steep edge they take in its tail.", "The rest of the states lies in shells that aren't named, such as most elements' outer s, or in no orbital, as between the atoms.", "These states are calculated without spin–orbit coupling, which would split Sb 5p and Sn 5p."], "structure": {"cell": {"a": 4.102, "b": 12.245, "c": 6.288}, "sites": [["Sn", "4d", 0, 0.3226, 0], ["Sb", "2a", 0, 0, 0.0316], ["Sb", "2a", 0, 0, 0.5775], ["As", "4d", 0, 0.3327, 0.5702]], "relaxed_in": "r²SCAN+rVV10", "starting_structure": "a calculated one from the Alexandria database"}, "values": {"filled_shells": {"Sn 5s": {"electrons_per_atom": 1.6, "centre_eV": -7.0, "lower_mark_eV": -11.3, "upper_mark_eV": -2.0}, "Sn 5p": {"electrons_per_atom": 2.2, "centre_eV": null, "lower_mark_eV": null, "upper_mark_eV": -1.0}, "Sb 5s": {"electrons_per_atom": 1.7, "centre_eV": -9.27, "lower_mark_eV": -12.0, "upper_mark_eV": -3.7}, "Sb 5p": {"electrons_per_atom": 3.1, "centre_eV": -3.41, "lower_mark_eV": -8.4, "upper_mark_eV": -0.9}, "As 4s": {"electrons_per_atom": 1.7, "centre_eV": -10.91, "lower_mark_eV": -12.8, "upper_mark_eV": -5.0}, "As 4p": {"electrons_per_atom": 3.5, "centre_eV": -3.34, "lower_mark_eV": -7.5, "upper_mark_eV": -1.1}}, "states_at_the_fermi_level_per_eV_per_atom": 0.29, "mean_states_per_eV_per_atom_in_ranges_from_the_fermi_level": {"−1.5 to 0 eV": 0.41, "−0.3 to 0 eV": 0.29, "0 to 0.3 eV": 0.33, "0 to 1.5 eV": 0.34}, "shares_at_the_fermi_level_percent": {"Sb 5p": 30, "As 4p": 24, "Sn 5p": 22, "Sn 5s": 12, "As 4s": 5, "Sb 5s": 4, "the rest": 3}, "states_at_the_fermi_level_per_eV_per_atom_of_its_element": {"Sn 5s": 0.11, "Sn 5p": 0.19, "Sb 5s": 0.038, "Sb 5p": 0.25, "As 4s": 0.041, "As 4p": 0.21}}, "ground_state": {"method": "r²SCAN+rVV10", "program": "our DFT code", "energy_above_hull_meV_per_atom": 44, "magnetic_order": "none"}, "notes_on_the_results": {"notes": ["Part of Sn 5p lies far down, among the s bands, which pull its lower mark down to −11.1 eV, and can pull its centre too, which comes out at −3.93 eV, so neither is given as a value.", "Within 1.5 eV of the Fermi level the density of states, per eV and atom and averaged over about 0.1 eV, is highest (0.57) at −1.35 eV. Within 1.5 eV of the Fermi level it is lowest (0.26) at +1.15 eV."]}, "run_times": {"this_property": ["Our DFT code, r²SCAN+rVV10 single point with density of states (6 atoms, 9×9×9 k-mesh, 17×17×17 k-mesh for the density of states): 49 s on 16 vCPUs (AMD EPYC)."]}}